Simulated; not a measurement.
{"formula": "Cs3Cd2F7", "space_group": "I4/mmm", "property": "refractive index and optical absorption", "method": {"name": "r²SCAN by independent particles, moved to HSE06's gap, without excitons, local fields, phonons or spin–orbit coupling", "program": "dft", "known_error": "In our tests on 54 crystals with direct gaps over 1.2 eV, it missed the refractive index measured below the gap by 3% on average, while Abbe numbers were about a quarter too high, and absorption near the edge was often only half the measured."}, "notes": ["The onsets rest on HSE06's gap, which is too narrow in such halides, and leave out excitons, which lower a real edge and so take back part of that error. In our tests on five, that gap lay from 1.5 eV under the measured edge of absorption to 0.3 above it.", "The remaining notes are on the crystal's structure and ground state.", "The gap of a halide in r²SCAN is typically 25 to 35% too narrow, by our tests."], "structure": {"cell": {"a": 4.482, "c": 23.646}, "sites": [["Cs", "2a", 0, 0, 0], ["Cs", "4e", 0, 0, 0.1857], ["Cd", "4e", 0, 0, 0.4052], ["F", "2b", 0, 0, 0.5], ["F", "4e", 0, 0, 0.3118], ["F", "8g", 0, 0.5, 0.0943]], "relaxed_in": "r²SCAN", "starting_structure": "a calculated one from the Open Quantum Materials Database"}, "values": {"refractive_index_at_long_wavelengths": 1.55, "electronic_permittivity": 2.39, "refractive_index_at_589_nm": 1.56, "birefringence_at_long_wavelengths": 0.003, "birefringence_at_589_nm": 0.003, "abbe_number": 74, "onset_of_direct_absorption_at_1_per_μm_eV": 6.92, "onset_above_band_gap_eV": 1.13, "onset_of_direct_absorption_at_10_per_μm_eV": 7.52, "direct_absorption_at_589_nm_per_μm": 0, "efficiency_of_an_ideal_solar_cell_0.5_μm_thick_by_direct_absorption_percent": 0.0}, "ground_state": {"method": "r²SCAN", "program": "dft", "energy_above_hull_meV_per_atom": 0, "magnetic_order": "none"}, "notes_on_the_results": {"notes": ["Every transition is moved up by 1.34 eV, which makes the least direct gap 6.73 eV, as in HSE06. The band gap in HSE06 is 5.79 eV, and without phonons nothing is absorbed between the two.", "The transition across r²SCAN's least direct gap, at Γ, is forbidden or nearly so: its Kane energy 2|p|²/m is under 0.01 eV. The first transition at that point whose mean Kane energy is 1 eV or more lies 0.23 eV higher.", "Some polarisation reaches 1 per μm at 6.87 eV, and at 6.95 eV all of them do, a spread of 0.09 eV. By axis, it is first reached at 6.87 eV across c and 6.95 eV along c.", "Up to 14 eV, the mean ε₂, smoothed by 0.1 eV, has peaks of 1.3 at 8.7 eV, 1.4 at 10.0 eV, 1.4 at 10.7 eV and 1.8 at 11.7 eV."]}, "run_times": {"this_property": ["HSE06 single point with band energies (12 atoms, 25 k-points, bands at 5 k-points): 12 s on 16 vCPUs (Intel Xeon).", "r²SCAN single point with independent-particle optics (12 atoms, 100 k-points, 50-point k-mesh for the optics, 105 bands, k·p interpolation between the k-points): 23 s on 4 vCPUs (AMD EPYC).", "r²SCAN single point with independent-particle optics (12 atoms, 100 k-points, 1 k-point for the optics, 28 empty bands): 10 s on 4 vCPUs (AMD EPYC).", "Together these used 5.4 vCPU-minutes."]}}